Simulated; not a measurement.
{"formula": "Y2Ti2O7", "space_group": "Fd-3m", "property": "the gap's shift by zero-point motion and by warming, and its slope", "method": {"name": "the gap with temperature, starting from the crystal as relaxed in r²SCAN", "program": "VASP 6.6.1; our DFT code; the learned potential PET-OMAD; the learned potential PET-MAD", "settings": {"functional": "r2SCAN"}, "run_in": "r²SCAN", "in_general": "Second-order perturbation theory (Allen, Heine and Cardona, non-adiabatic) shifts the ground state's band edges by PBEsol's or r²SCAN's harmonic phonons, corrected for long polar waves. Thermal expansion comes from a learned potential, which relaxes the crystal itself, and its effect from the ground state's method. Anharmonicity, spin–orbit coupling and excitons are omitted. PBE's zero-point shifts mostly lie within 25% of measured ones (Miglio and others, 2020), and slopes are usually too gentle. A run that names no functional takes r²SCAN where the tool allows that for the crystal, and otherwise PBEsol. In our tests on 15 crystals, r²SCAN's zero-point shifts were 40% over measured ones at the median. PBEsol's shifts are ABINIT's or Quantum ESPRESSO 7.5's, with our own pseudopotentials. r²SCAN's are VASP's, from displaced supercells. Our scripts join the sums and work out α, the expansion, supercells' force constants and, outside ABINIT, the longest waves."}, "caution": "Some of these results are doubtful; see the notes after them.", "structure": {"origin_choice": 2, "cell": {"a": 10.095}, "sites": [["Y", "16c", 0, 0, 0], ["Ti", "16d", 0.5, 0.5, 0.5], ["O", "8a", 0.125, 0.125, 0.125], ["O", "48f", 0.4204, 0.125, 0.125]], "relaxed_in": "r²SCAN", "starting_structure": "a measured one from the Crystallography Open Database"}, "values": {"zero-point_shift_of_the_gap_with_r²SCAN's_phonons_in_meV": null, "shift_of_the_gap_at_300_K_from_the_static_crystal's_with_r²SCAN's_phonons_in_meV": null, "change_of_the_gap_with_temperature_near_300_K_with_r²SCAN's_phonons_in_meV/K": null, "change_of_the_gap_with_temperature_near_300_K_at_a_fixed_lattice_with_r²SCAN's_phonons_in_meV/K": -0.267, "zero-point_shift_of_the_gap_at_a_fixed_lattice_with_r²SCAN's_phonons_in_meV": -466, "shift_of_the_gap_at_300_K_at_a_fixed_lattice_with_r²SCAN's_phonons_in_meV": -476, "band_gap_at_300_K_with_r²SCAN's_phonons_in_eV": null, "Fröhlich_coupling_α_of_the_more_strongly_coupled_carrier_with_r²SCAN's_phonons": 2.6}, "notes_on_the_results": {"notes": ["The gap with temperature, by the non-adiabatic theory of Allen, Heine and Cardona in VASP, with r²SCAN's electrons and harmonic phonons in the ground state's own cell. Between the ground state's band edges this calculation has a gap of 3.31 eV.", "At a fixed lattice, zero-point motion moves the valence edge (at X) by +251 meV and the conduction edge (at Γ) by −215, and so the gap by −466. At 300 K these are +256, −220 and −476 meV.", "For comparison, the long-range field of polar phonons alone would bind a hole by 217 meV (α = 2.6, with ⟨√m⟩² = 1.3 electron masses), and an electron by 194 meV (α = 2.4, with ⟨√m⟩² = 1.1 electron masses). That is Fröhlich's αħω, with ε∞ = 5.4, an ε₀ of about 94, which is too large to be sure of, and a mean polar phonon of 82 meV. The Born charges and ε∞ are by perturbation theory in our DFT code, with r²SCAN.", "The phonons' mean energy is 43 meV. The atoms' root mean square displacements along one axis at 0 and 300 K are, in pm: O 5.6 and 7.6; Ti 4.1 and 7.3; Y 4.2 and 9.3.", "The crystal distorts, or has imaginary modes at rest or under a slight strain, in the learned potential PET-OMAD, which relaxes the structure in place of DFT. The thermal expansion is left out, since in the learned potential PET-MAD, which relaxes the structure in place of DFT, the crystal's phonons, averaged over its pulls and pushes, have an imaginary mode of 39i cm⁻¹. It may be unstable, or turn so under a slight strain, but a potential can also invent such a mode.", "Without the expansion there are no totals. At a fixed lattice, the gap changes by −0.267 meV/K near 300 K.", "The phonons were calculated in one supercell, of 88 atoms and with one wave vector for its electrons, and interpolated to a mesh of 12×12×12, with a correction for longer polar waves. Halving that mesh moves the shifts at 0 and 300 K by 9 and 12 meV, and the slope by 0.05 meV/K. Another valley lies close to the valence edge, and may shift differently. The sum's broadening, of 20 meV, makes the polar phonons' part of the slope a tenth or two too steep."]}, "run_times": {"this_calculation": ["Our DFT code, r²SCAN single point (22 atoms, 4×4×4 k-mesh): 11 s on 4 vCPUs (AMD EPYC).", "Our DFT code, r²SCAN DFPT permittivity and Born charges with their ground state (22 atoms, 4×4×4 k-mesh, 6×6×6 k-mesh for the field's response in a reduced basis): 2.3 min on 16 vCPUs (Intel Xeon).", "The learned potential PET-OMAD, relaxation, and quasi-harmonic phonons in supercells (22-atom unit cell): 1.9 min on 4 vCPUs (AMD EPYC).", "The learned potential PET-MAD, relaxation, and quasi-harmonic phonons in supercells (22-atom unit cell): 3.3 min on 4 vCPUs (AMD EPYC).", "Our DFT code, r²SCAN single point with band energies, 2 runs (22 atoms, 4×4×4 k-mesh, bands at 2 k-points): 8 to 10 s each on 4 vCPUs."]}}